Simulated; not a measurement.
{"formula": "BaSr7Ti8O24", "space_group": "Pm-3m", "property": "electric field gradients and quadrupole couplings", "method": {"name": "r²SCAN", "program": "dft", "known_error": "In our tests on 74 crystals, 83 quadrupole couplings of various elements lay typically 10% from the measured ones, and within 25% four times in five, though small ones can be far off."}, "notes": ["The gradients are for atoms at rest. Vzz is the tensor's principal value of largest size. A coupling is the size of eQVzz/h, for the isotope's tabulated quadrupole moment Q (Stone, IAEA, INDC(NDS)-0833, 2021). A site's number counts its element's sites in the structure's order.", "The remaining notes are on the crystal's structure and ground state.", "The gap in r²SCAN is typically 20 to 30% too narrow, by our tests."], "values": {"sites": {"Ba": {"Vzz_1e21_V_per_m2": 0.0}, "Sr1": {"Vzz_1e21_V_per_m2": 0.0}, "Sr2": {"Vzz_1e21_V_per_m2": 0.78, "asymmetry": 0.0, "isotope": "87Sr", "quadrupole_coupling_size_MHz": 5.77, "highest_NQR_line_MHz": 0.961}, "Sr3": {"Vzz_1e21_V_per_m2": 0.24, "asymmetry": 0.0, "isotope": "87Sr", "quadrupole_coupling_size_MHz": 1.79, "highest_NQR_line_MHz": 0.298}, "Ti": {"Vzz_1e21_V_per_m2": 0.24, "asymmetry": 0.0, "Vzz_axis": "along ⟨111⟩", "isotope": "49Ti", "quadrupole_coupling_size_MHz": 1.46, "highest_NQR_line_MHz": 0.313}, "O1": {"Vzz_1e21_V_per_m2": 1.84, "asymmetry": 0.29, "isotope": "17O", "quadrupole_coupling_size_MHz": 1.14, "highest_NQR_line_MHz": 0.335}, "O2": {"Vzz_1e21_V_per_m2": 1.73, "asymmetry": 0.06, "isotope": "17O", "quadrupole_coupling_size_MHz": 1.07, "highest_NQR_line_MHz": 0.321}}}, "structure": {"cell": {"a": 7.836}, "sites": [["Ba", "1a", 0, 0, 0], ["Sr", "1b", 0.5, 0.5, 0.5], ["Sr", "3c", 0, 0.5, 0.5], ["Sr", "3d", 0.5, 0, 0], ["Ti", "8g", 0.2513, 0.2513, 0.2513], ["O", "12i", 0, 0.2532, 0.2532], ["O", "12j", 0.5, 0.2513, 0.2513]], "relaxed_in": "r²SCAN", "starting_structure": "a calculated one from the Materials Project"}, "ground_state": {"method": "r²SCAN", "program": "dft", "energy_above_hull_meV_per_atom": 3, "magnetic_order": "none"}, "notes_on_the_results": {"notes": ["Among the atoms of Ti, Vzz lies along 4 different directions."]}, "run_times": {"this_property": ["r²SCAN single point with electric field gradients (40 atoms, 5×5×5 k-mesh): 8 s on 16 vCPUs (AMD EPYC)."]}}